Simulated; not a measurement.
{"formula": "Ag2CdSiSe2S2", "space_group": "C2", "property": "large polarons", "method": {"name": "r²SCAN, by Fröhlich's model and Feynman's solution of it, from the band masses, the Born charges and the vibrations at Γ", "program": "dft", "known_error": "In our tests on six simple semiconductors and halides, the electrons' coupling lay within 20% of the value that follows from measurements in five (listed by Devreese, arXiv:cond-mat/0004497) and was half of it in CuCl (whose measured phonon we took from memory), and holes, edges of d or f bands and compounds of Pb, Bi or Po weren't tested."}, "notes": ["Spin–orbit coupling is left out. Where an edge is made of the levels of Se, other than s levels, it can change that carrier's mass severalfold, and the other values change with the mass.", "Masses are in electron masses, at the polar phonons' energy from each band edge, and α is the Fröhlich coupling. The model leaves out short-range forces, which can trap a carrier whatever its α.", "Here k is in the reciprocal vectors of the cell that is given.", "The remaining notes are on the crystal's structure and ground state.", "r²SCAN puts Cu's and Ag's filled d levels too high, so such a compound's gap is typically 0.6 to 1.1 eV too narrow, and can close."], "caution": "Some of these results are doubtful; see the notes after them.", "structure": {"cell": {"a": 13.061, "b": 5.675, "c": 5.685, "beta": 115.06}, "sites": [["Ag", "4c", 0.2498, 0, 0.2875], ["Cd", "2a", 0, 0.5184, 0], ["Si", "2b", 0, 0.0255, 0.5], ["Se", "4c", 0.1207, 0.7959, 0.8344], ["S", "4c", 0.1065, 0.2337, 0.3819]], "relaxed_in": "r²SCAN", "starting_structure": "a calculated one from the Open Quantum Materials Database"}, "values": {"electron_frohlich_coupling": 0.508, "electron_polaron_binding_meV": 13, "electron_polaron_mass_m_e": 0.19, "hole_frohlich_coupling": 1.31, "hole_polaron_binding_meV": 35, "hole_polaron_mass_m_e": 1.4, "mean_longitudinal_polar_phonon_meV": 26}, "ground_state": {"method": "r²SCAN", "program": "dft", "energy_above_hull_meV_per_atom": 33, "magnetic_order": "none"}, "notes_on_the_results": {"notes": ["ε∞ is 6.47 and ε₀ is 9.67, and 1/ε∞ − 1/ε₀, as a mean over directions, is 0.0509. The longitudinal polar modes that screen most lie between 15 and 62 meV. One mean stands for them only roughly.", "Electrons, at Γ: the conductivity mass is 0.17, and α uses ⟨√m⟩² = 0.17. Summed over the polar modes, α is 0.51, and with a mean phonon of 26 meV the length √(ħ/2mω) is 29.0 Å. The polaron is bound by 13.3 meV, and its mass is 0.19.", "Holes, at a point near k = (0, 0.45, 0.5): the conductivity mass is 1.0, and α uses ⟨√m⟩² = 1.2. Summed over the polar modes, α is 1.31, and with a mean phonon of 26 meV the length √(ħ/2mω) is 10.9 Å. The polaron is bound by 34.7 meV, and its mass is 1.4. With the band's anisotropy, the coupling is taken to add to the polaron's mass as α = 1.60 would in a round band. By direction and band, the masses run from about 0.66 to 5.7 or more, so one mass stands for them only roughly. Another valley at Γ, 0.14 eV further from the gap, is left out.", "With so narrow a calculated gap, ε∞ and a light band's mass can be far off, and the polarons' values with them."]}, "run_times": {"this_property": ["r²SCAN DFPT Γ-point phonons, permittivity and Born charges with their ground state (8 atoms, 128 k-points, further k-points of its own for the field's response): 4.7 min on 16 vCPUs (Intel Xeon).", "r²SCAN single point with band energies, 5 runs (8 atoms, 48 k-points): from 10 s (bands at 1 k-point) to 61 s (bands at 197 k-points) on 4 vCPUs (Intel Xeon), summing to 2.3 min.", "Together these used 85 vCPU-minutes."]}}